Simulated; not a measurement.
{"fragment": "SiCl(CH3)3", "formula": "SiC3H9Cl", "face": "Ni(111)", "about": "Part of a network of reactions for the thermal atomic layer deposition of Ni on itself. The slab was cut from the crystal at rev-vdW-DF2's lattice (a = 3.497 Å), and is 6.1 Å thick, with its lowest 50% of atoms held. It's a magnet in rev-vdW-DF2, with up to 0.7 μB on an atom, and the learned potentials that proposed its structures take no spin. In rev-vdW-DF2's tests of this slab with Cl, CO and an adatom, a finer k-mesh than the energies' moved an energy of adsorption by up to 0.01 eV (0.8%), a wider cell (where the site was the same) by 0.007 eV (0.4%), and more held layers by 0.01 eV (0.6%), where the percentages are of those energies' mean size. r²SCAN+rVV10 makes the clean slab a stronger magnet than rev-vdW-DF2 does (0.81 μB an atom against 0.65), and can stand apart on it: counted from CH₄ and H₂, it puts a C atom 0.48 eV higher, against at most 0.13 on the pure metals without spin.", "method": "Plane-wave PAW DFT. rev-vdW-DF2 made the structures and vibrations, from starts that learned potentials proposed, and r²SCAN+rVV10, optB88-vdW and RPBE are single points on those structures. optB88-vdW is close kin to rev-vdW-DF2, so their agreement shows little, and RPBE has no dispersion, so it binds large fragments too weakly. A star marks what is adsorbed. Each fragment is alone in its cell on a clean face, where a film that grows is crowded and rough. Energies are electronic, with no zero-point energy unless they say so. The slab is Ni64, with its lowest 32 atoms held, in a cell of 0.85 nm² by 25 Å, with a dipole correction. Its k-mesh is 2×2 shifted for structures and 3×3 shifted for energies, which are extrapolated from a Gaussian smearing of 0.2 eV. Each energy had a search for lower electronic states. rev-vdW-DF2's also tested for a magnet, and the other methods have spin only where it found one. Free molecules and solids were relaxed in rev-vdW-DF2 too, in cells and meshes of their own, and each method has one cutoff for them and the slab. Atoms count as bonded within 1.22 times the sum of their covalent radii plus 0.1 Å, and hollows of different stacking aren't told apart. Wavenumbers are with the slab held still, so by the reduced mass the stretch of a bond to one of its atoms is too low, by up to about half where that atom is much the lighter.", "search": "The learned potential PET-MAD relaxed 112 starts, which were made by bringing the free molecule down onto the face, so a form that lies behind a barrier isn't among them. It then tried 96 changes to the lowest. Another learned potential relaxed 144 more starts. DFT relaxed 5 of the proposed structures.", "known_errors": ["Against 9 binding energies of H, O and small molecules on Ru, Rh and Ir, derived from measurements, the mean absolute error was 0.33 eV (29% of the mean size) in rev-vdW-DF2, 0.49 (43%) in r²SCAN+rVV10, 0.33 (29%) in optB88-vdW and 0.29 (25%) in RPBE. In rev-vdW-DF2, all of them were too strong. RPBE's error is mostly that of NH₃ and two alkanes, which it binds too weakly or not at all. In rev-vdW-DF2, 7 differences between them of over 0.2 eV (0.61 on average) were 25% off, and 100% had the right sign. So rev-vdW-DF2 missed our pass mark (0.2 eV and 25%, with differences under 50% off and 85% right in sign). Trends between faces are barely tested. No measured case had a halogen, a precursor or a large ligand, or was on Mo or a compound.", "A random 75 early fragments were searched again, about three times as hard and from another seed. In rev-vdW-DF2 that found a state over 0.1 eV lower (3% of a mean formation energy) in 6 of them, by at most 0.8 eV. The larger ones among them had had about 50 to 65 starts on PET-MAD, where later ones have 112."], "adsorption_energy_eV": {"reaction": "SiCl(CH3)3(g) → SiCl(CH3)3*", "rev-vdW-DF2": -0.57, "r²SCAN+rVV10": -0.7, "optB88-vdW": -0.68, "RPBE": 0.34, "range": "1.04 eV, 182% of their mean size (0.13 eV without RPBE)", "signs": "differ, but only by RPBE's"}, "formation_energy_eV": {"reaction": "3 CH4(g) + SiH4(g) + HCl(g) → SiCl(CH3)3* + 4 H2(g)", "rev-vdW-DF2": -0.92, "r²SCAN+rVV10": -1.04, "optB88-vdW": -1.06, "RPBE": 0.43, "range": "1.49 eV, 173% of their mean size (0.14 eV without RPBE)", "signs": "differ, but only by RPBE's"}, "desorption": {"about": "Whole, by detailed balance with an ideal gas, assuming that every collision sticks with no barrier, on 15 sites a nm². It may react sooner. The adsorbate's atoms vibrate harmonically on a rigid slab, with imaginary modes and those under 50 cm⁻¹ raised to that, which understates the entropy of what is loosely bound.", "°C": [200, 300, 400], "rev-vdW-DF2_zero_point_change_on_adsorbing_eV": -0.0, "free_energy_of_adsorption_at_10_Pa_eV": {"rev-vdW-DF2": [0.61, 0.84, 1.07], "r²SCAN+rVV10": [0.48, 0.71, 0.95], "optB88-vdW": [0.49, 0.73, 0.96]}, "log10_rate_constant_per_s": {"rev-vdW-DF2": [10.3, 11.2, 11.8], "r²SCAN+rVV10": [9.0, 10.1, 10.9], "optB88-vdW": [9.2, 10.3, 11.0], "range": [1.3, 1.1, 0.9]}, "unbound_at_this_structure_or_too_weakly_bound_for_a_rate_in": ["RPBE"]}, "in_rev-vdW-DF2": {"bonded": "Cl to 1 Ni", "bonds_to_the_slab_Å": {"Cl14–Ni(s)": [2.44]}, "own_bonds_Å": {"C1–Si5": 1.86, "Si5–C6": 1.87, "Si5–C10": 1.86, "Si5–Cl14": 2.15}, "bader_charge_e": 0.01, "bader_charges_e": {"C1": -0.76, "Si5": 2.77, "C6": -0.72, "C10": -0.76, "Cl14": -0.72}, "work_function_eV": {"clean": 5.33, "with_it": 3.99}, "d_band_centre_of_the_bonded_atoms_when_clean_eV": -1.46, "moment_of_the_cell_μB": {"clean": 41.45, "with_it": 41.27}, "largest_move_of_a_slab_atom_Å": 0.11, "wavenumbers_cm-1": "31 38 41 58 68 84 139 152 164 169 178 214 224 227 403 613 669 679 683 748 748 826 842 846 1238 1239 1247 1382 1382 1387 1394 1407 1414 2895 2896 2944 2974 2975 3014 3015 3016 3031", "structure_Å": "C1 0.00 0.00 3.53; H2 -0.08 -0.84 4.23; H3 -0.89 0.63 3.63; H4 0.00 -0.42 2.50; Si5 1.56 0.95 3.86; C6 1.56 1.76 5.55; H7 0.68 2.39 5.69; H8 1.56 0.98 6.33; H9 2.46 2.38 5.69; C10 3.12 -0.01 3.53; H11 3.19 -0.86 4.23; H12 4.01 0.61 3.64; H13 3.12 -0.43 2.51; Cl14 1.57 2.65 2.53; Ni(s) 1.56 2.31 0.11"}, "run_times": ["a search for a fragment's poses with the learned potential PET-MAD (78 atoms): 1,531 s on 16 vCPUs (Intel Xeon).", "relaxations with a learned potential, and not DFT (78 atoms): 17 s on one shared H100.", "rev-vdW-DF2 relaxation of a slab, 6 runs (64 to 78 atoms): 78 to 679 s each on 16 vCPUs (AMD EPYC, Intel Xeon).", "rev-vdW-DF2 single point on a slab, with a search for lower electronic states, 3 runs (64 to 78 atoms): 123 to 237 s each on 16 vCPUs (AMD EPYC).", "r²SCAN+rVV10 single point on a slab, with a search for lower electronic states, 2 runs (64 to 78 atoms): 859 to 979 s each on 16 vCPUs (AMD EPYC).", "optB88-vdW single point on a slab, with a search for lower electronic states, 2 runs (64 to 78 atoms): 406 to 463 s each on 16 vCPUs (Intel Xeon).", "RPBE single point on a slab, with a search for lower electronic states, 2 runs (64 to 78 atoms): 181 to 187 s each on 16 vCPUs (Intel Xeon).", "rev-vdW-DF2 force constants of an adsorbate by finite differences in the DFT code, 3 runs (78 atoms): 1,361 to 1,644 s each on 16 vCPUs (Intel Xeon)."]}